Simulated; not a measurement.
{"subject": "Diffusion of one Ti adatom on Mo(110) under 1.5% of biaxial compression", "series": ["Adatoms on Mo(110) under 1.5% of biaxial compression, in which the adatom changes", "Ti adatoms on Mo(110), under strain, in which the biaxial strain changes"], "substrate": "The cell has Mo₆₄ and one adatom, in 10.73 × 10.73 Å at 109°, and is 22.2 Å high. It was cut from the bcc crystal (a = 3.143 Å in r²SCAN+rVV10), with close-packed rows along x, and its lowest 32 atoms are held. The clean slab was relaxed in each semilocal method, also from one random shake, which found nothing lower by over 0.02 eV. No other reconstruction was tried, whatever the real face does.", "method": {"r²SCAN+rVV10": "Plane-wave PAW in the DFT code, with a cutoff of 450 eV (the middle of a smooth one), 3 × 3 k-points centred on Γ, Gaussian smearing of 0.15 eV extrapolated to zero, and a dipole correction. Spin is collinear, with a free moment. Each site and saddle is converged to 0.03 eV/Å on DFT's own forces, and each saddle's DFT curvature along its path is negative or nearly zero, unless a doubt says otherwise. Forces had an SCF tolerance of 1e-6 eV an atom, which is looser than the default. Each energy had the default, and the program's search for lower electronic states.", "PBEsol": "Converged in the same way at its own lattice constant (-0.4%), with a cutoff of 420 eV. Its points began at r²SCAN+rVV10's, and it had no search of its own for other sites or paths.", "RPBE": "Converged in the same way at its own lattice constant (+1.0%), with a cutoff of 420 eV. Its points began at r²SCAN+rVV10's, and it had no search of its own for other sites or paths.", "search": "The learned potential PET-MAD-S v1.6.0 and then PET-OMat-S v1.0.0, corrected to this case's 12 r²SCAN+rVV10 points, proposed the structures. From 6 unlike places it found 1 site and traced 2 paths between sites, and 2 exchanges with one surface atom, of which DFT followed the lowest if it came within about 0.6 eV of the hops. Every energy here is DFT's, but which sites a saddle joins, and the stability of each point in other directions, rest on that corrected potential. An exchange that DFT didn't follow can still end far below the adatom's lowest site.", "left_out": "The energies have no zero-point or thermal part, and no spin–orbit coupling. The cell is neutral, and the surface has no defects but those named."}, "known_errors": ["No measurement on a strained, capped, alloyed or partly covered metal was compared. Against 87 measured barriers on flat faces, mostly of metals, r²SCAN+rVV10's median error is 26% (0.08 eV), more often too high than too low, which misses our mark of 20%. Between cases that share an adatom or a substrate and differ by over 0.1 eV, it has the right order in 169 of 186 pairs, with a mean error of 47% of the mean difference. The measurements have errors too, and those of different laboratories sometimes differ severalfold. On the 67 that all three have, the median errors are 25% in r²SCAN+rVV10, 26% in PBEsol and 19% in RPBE.", "Against 26 measured adsorption energies of metal atoms, nearly all on metals, r²SCAN+rVV10's median error is 26% (0.53 eV; always guessing the measured median gives 15%), and it binds too strongly in 21. That misses our mark of 10%.", "A harder search from other starts, begun on another potential, was made for 24 random cases of this sort. It changed none of 31 barriers by over 0.03 eV, and 2 more had a value in only one of the searches. Rearranged structures are only met by chance, and it met one over 0.1 eV below the usual search's lowest in 1 of those cases. In one its lowest site was 1.6 eV (20%) higher.", "In 15 random cases on flat metals, two more layers with a finer k-mesh and more vacuum changed barriers by a mean of 0.01 eV (2% of their mean size) and at most 0.03 eV, and adsorption energies by a mean of 0.04 eV (1% or less of their mean size) and at most 0.14 eV. In 1 case the larger cell gave no barrier. In one more the two cells' lowest sites were unlike structures, 2.8 eV apart.", "In 11 random cases on flat metals, a wider cell changed barriers by a mean of 0.01 eV (3% of their mean size) and at most 0.07 eV, and adsorption energies by a mean of 0.04 eV (1% of their mean size) and at most 0.11 eV. In one more the two cells' lowest sites were unlike structures, 1.1 eV apart."], "meanings": "An adsorption energy is from the clean slab and the free atom, and is negative where the atom binds. A barrier for hopping is the highest saddle on the lowest route that was found from the adatom's lowest site to a copy of it, less that site's energy. A structure counts as rearranged, and not as a site, if an atom of the slab has left its place, or if the adatom lies over 2 Å below where it would touch the slab from above (by covalent radii).", "energies_eV": {"barrier for hopping, in the easiest direction": {"r²SCAN+rVV10": 0.364, "PBEsol": 0.305, "RPBE": 0.325}, "adsorption energy": {"r²SCAN+rVV10": -4.838, "PBEsol": -5.627, "RPBE": -4.666}}, "agreement_between_methods": ["The barrier for hopping spans 0.059 eV among these 3 methods, or 18% of their mean size.", "The adsorption energy spans 0.961 eV among these 3 methods, or 19% of their mean size.", "They agree on the sign of each energy that more than one of them gives."], "rates_per_second": {"about": "At 25, 100, 250 and 400 °C, for crossing one copy of that saddle from the site that its barrier counts from, by transition-state theory with no tunnelling or recrossing. Every method takes r²SCAN+rVV10's prefactors, which treat the adatom alone, on a held slab, as a quantum harmonic oscillator. The prefactors haven't been checked against measurements, and an error of 0.1 eV in a barrier changes a rate 49-fold at 25 °C and 5.6-fold at 400 °C.", "hopping, in the easiest direction": {"prefactor": "3.2e12, 3.2e12, 3.2e12, 3.2e12 (from vibrations of 2.6, 3.8 and 7.2 THz at the site, and 3.3 and 6.8 THz across the saddle)", "r²SCAN+rVV10": "2.3e6, 3.9e7, 9.9e8, 6.0e9", "PBEsol": "2.3e7, 2.4e8, 3.7e9, 1.7e10", "RPBE": "1.0e7, 1.3e8, 2.4e9, 1.2e10", "fastest_over_slowest": "9.9, 6.3, 3.7, 2.8"}}, "routes_in_r²SCAN+rVV10": {"barrier for hopping, in the easiest direction": "Routes of this height span the whole plane. On the corrected potential one of them has 1 move, of 2.7 Å, and advances by (-2.7, 0.0) Å."}, "sites_and_saddles_in_r²SCAN+rVV10": {"lowest site": {"place": "a long bridge (the lattice's own site)", "nearest_neighbours_A": "2 Mo at 2.53, 2 Mo at 2.88", "height_over_the_clean_slab's_outermost_atom_A": 1.99, "most_displaced_atom_of_the_slab": "Mo, by 0.09 Å", "adatom's_Bader_charge_e": 0.77, "adatom's_Hirshfeld_moment_muB": 1.17, "cell's_moment_muB": 1.21, "change_in_the_work_function_eV": -0.74, "atoms_around_the_adatom_A": "Ti 0.00 0.00 0.00; Mo -0.90 -1.27 -2.00; Mo 0.90 1.27 -2.00; Mo -1.76 1.24 -1.91; Mo 1.76 -1.24 -1.91; Mo 0.00 0.00 -4.18"}, "saddle of the hop": {"energy_over_the_lowest_site_eV": 0.364, "place": "a short bridge", "nearest_neighbours_A": "1 Mo at 2.47, 1 Mo at 2.48", "height_over_the_clean_slab's_outermost_atom_A": 2.0, "most_displaced_atom_of_the_slab": "Mo, by 0.08 Å", "adatom's_Bader_charge_e": 0.78, "adatom's_Hirshfeld_moment_muB": 1.2, "cell's_moment_muB": 1.21, "change_in_the_work_function_eV": -0.72, "adatom's_rough_share_of_the_motion_along_the_path": 0.98, "atoms_around_the_adatom_A": "Ti 0.00 0.00 0.00; Mo -0.43 1.33 -2.04; Mo 0.44 -1.34 -2.04; Mo -2.20 -1.23 -1.93; Mo 2.20 1.22 -1.93; Mo -3.11 1.27 -1.95; Mo 3.11 -1.27 -1.95"}}, "clean_surface": {"work_function_eV": {"r²SCAN+rVV10": 4.82, "PBEsol": 4.78, "RPBE": 4.5}, "top_layer's_d_band_centre_from_the_Fermi_level_eV": {"r²SCAN+rVV10": {"Mo": -0.24}}}, "free_atom": {"moment_muB": {"r²SCAN+rVV10": 4.0, "PBEsol": 4.0, "RPBE": 3.7}, "note": "Each is that method's lowest state, while the real atom has 2 unpaired electrons (by ASE's table)."}, "run_times": ["r²SCAN+rVV10 relaxation of a bulk metal in the DFT code (1 atoms): 9 s on 8 vCPUs (AMD EPYC).", "r²SCAN+rVV10 relaxation of a clean slab (64 atoms): 350 s on 16 vCPUs (AMD EPYC).", "search for sites and paths on the learned potential PET-MAD-S v1.6.0 (65 atoms): 189 s on 8 vCPUs (Intel Xeon).", "r²SCAN+rVV10 single points that steer the search in the DFT code, 3 runs (65 atoms): 11 to 21 s each on one H100.", "search for sites and paths on the learned potential PET-OMat-S v1.0.0, corrected to the DFT points so far, 2 runs (65 atoms): 100 to 210 s each on 8 vCPUs (AMD EPYC, Intel Xeon).", "r²SCAN+rVV10 points that settle a minimum, and its search for lower states, in the DFT code (65 atoms): 44 s on one H100.", "r²SCAN+rVV10 points that settle a saddle, and its search for lower states, in the DFT code (65 atoms): 62 s on one H100.", "r²SCAN+rVV10 single point of a clean slab, with the search for lower states, in the DFT code (64 atoms): 348 s on 16 vCPUs (AMD EPYC).", "r²SCAN+rVV10 states of a free atom in the DFT code (1 atoms): 146 s on 8 vCPUs (AMD EPYC).", "r²SCAN+rVV10 single points for the adatom's vibrations in the DFT code, 2 runs (65 atoms): 34 s each on one H100.", "PBEsol relaxation of a bulk metal in the DFT code (1 atoms): 7 s on 8 vCPUs (AMD EPYC).", "PBEsol relaxation of a clean slab, 2 runs (64 atoms): 42 to 291 s each on 16 vCPUs (AMD EPYC, Intel Xeon).", "PBEsol single point of a clean slab, with the search for lower states, in the DFT code (64 atoms): 286 s on 16 vCPUs (AMD EPYC).", "PBEsol states of a free atom in the DFT code (1 atoms): 24 s on 8 vCPUs (AMD EPYC).", "PBEsol points that settle a minimum, and its search for lower states, in the DFT code (65 atoms): 28 s on one H100.", "PBEsol points that settle a saddle, and its search for lower states, in the DFT code (65 atoms): 43 s on one H100.", "RPBE relaxation of a bulk metal in the DFT code (1 atoms): 7 s on 8 vCPUs (AMD EPYC).", "RPBE relaxation of a clean slab, 2 runs (64 atoms): 47 to 300 s each on 16 vCPUs (AMD EPYC, Intel Xeon).", "RPBE single point of a clean slab, with the search for lower states, in the DFT code (64 atoms): 349 s on 16 vCPUs (AMD EPYC).", "RPBE states of a free atom in the DFT code (1 atoms): 65 s on 8 vCPUs (AMD EPYC).", "RPBE points that settle a minimum, and its search for lower states, in the DFT code (65 atoms): 26 s on one H100.", "RPBE points that settle a saddle, and its search for lower states, in the DFT code (65 atoms): 35 s on one H100."]}